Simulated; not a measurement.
{"formula": "CuIn3Sb2Te2", "space_group": "P-4m2", "property": "infrared spectrum", "method": {"name": "r²SCAN+rVV10, from the harmonic vibrations at Γ and the Born charges, with the response to a field in r²SCAN", "program": "dft", "known_error": "In our tests of r²SCAN on 200 measured infrared and Raman lines of 41 crystals, half of the frequencies were within 1.6% and nine in ten within 7%, soft ones worst, but no intensity was compared with a measurement."}, "notes": ["By symmetry, the optical modes are 3A1, seen in Raman spectra alone; and 4B2 + 7E, seen in both Raman and infrared spectra.", "Only a few kinds of bond are examined in naming a mode's motion, so it may also stretch others.", "The lines are at their harmonic, transverse frequencies. Stability away from Γ wasn't calculated. Intensities are areas, averaged over directions and for a mole of the formula as it's written. A relative one has the largest as 100, and is null where symmetry forbids the line. Brackets give the direction of the field that is absorbed. Only the main shares of the kinetic energy are given.", "The remaining notes are on the crystal's structure and ground state.", "r²SCAN+rVV10 puts Cu's and Ag's filled d levels too high, so such a compound's gap is typically 0.6 to 1.1 eV too narrow, and can close.", "With spin–orbit coupling a gap in r²SCAN+rVV10 is usually too narrow, so it needn't be nearer the real one than the gap without."], "caution": "Some of these results are doubtful; see the notes after them.", "structure": {"cell": {"a": 4.518, "c": 12.637}, "sites": [["Cu", "1a", 0, 0, 0], ["In", "1d", 0, 0, 0.5], ["In", "2f", 0.5, 0.5, 0.2373], ["Sb", "2g", 0, 0.5, 0.3683], ["Te", "2g", 0, 0.5, 0.8983]], "relaxed_in": "r²SCAN+rVV10", "starting_structure": "a calculated one, made by putting other elements into a structure from the Materials Project or the Crystallography Open Database and relaxing it with the learned potential PET-OMat"}, "values": {"infrared_active_lines": 11, "strongest_line_cm-1": null}, "ground_state": {"method": "r²SCAN+rVV10", "program": "dft", "energy_above_hull_meV_per_atom": 13, "magnetic_order": "none"}, "notes_on_the_results": {"notes": ["In r²SCAN+rVV10 the least direct gap is only 0.13 eV, under our limit of 0.3 eV, below which the response to a field may not be converged. So the spectrum's numbers are only as calculated, and none but the number of lines counts as a value.", "The second strongest line, at 154 cm⁻¹, is 87% as strong as the strongest, so a small error could make them change places.", "The Born charges, as means over directions and each element's atoms, are 1.05 for Cu, 2.44 for In, −2.18 for Sb and −2.01 for Te. A line's dipole needn't follow from the mean Born charges, since their principal values run from −2.86 to −1.35 for Te.", "The highest longitudinal wave lies at 193 cm⁻¹.", "Spin–orbit coupling closes the gap in r²SCAN+rVV10, so these values, which leave it out, may be far off."]}, "run_times": {"this_property": ["r²SCAN+rVV10 finite-difference Γ-point phonons with their ground state (8 atoms, 144 k-points): 78 s on 16 vCPUs (AMD EPYC).", "r²SCAN DFPT permittivity and Born charges with their ground state (8 atoms, 144 k-points, 1,125-point k-mesh for the density and further k-points of its own for the field's response): 95 s on 16 vCPUs (AMD EPYC).", "Together these used 46 vCPU-minutes."]}}